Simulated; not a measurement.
{"reaction": "In(NH2)2(NMe2) → In(NH2)(NMe2) + NH2", "what": "Loss of NH2 from diamido(dimethylamido)indium as a radical, in the gas", "ligands": {"NH2": "amido", "NMe2": "dimethylamido"}, "about": "Each species is calculated as one uncharged molecule in vacuum, in its lowest form found, whatever its form in a real solid, liquid or vapour. Molecules are chosen to fill series, and some have never been made.", "series": ["Loss of NH2 from M(NH2)2(NMe2) as a radical, in the gas", "Loss of X from In(NMe2)X2 as a radical, in the gas", "Loss of NH2 from In(NH2)2Z as a radical, in the gas", "Loss of NH2 from In(NH2)ₙ(NMe2)₃₋ₙ as a radical, in the gas"], "method": {"program": "The DFT code, in Gaussian basis sets, with all electrons and scalar relativity (X2C).", "structures": "Shapes, conformers and spins were searched with the learned potential OrbMol-v2. The lowest few of each spin were then relaxed in PBE0-D3(BJ), which also gave the harmonic vibrations. That used x2c-TZVPPall on C and H, and the energies' basis on other atoms.", "energies": "Single points on those structures, each with a search for lower electronic states, in x2c-TZVPPall (quadruple zeta from K on) with added diffuse functions, and with no counterpoise correction. Open shells are unrestricted, and so is a singlet where that lowers it. Each species has the spin that is lowest in ωB97M-V, which is the main method. ωB97M(2) is a double hybrid.", "CCSD(T)": "On restricted Hartree–Fock orbitals, in x2c-TZVPPall, plus MP2's change on going to x2c-QZVPPall with added diffuse functions. Hf to Hg instead have cc-pwCVTZ-PP and cc-pwCVQZ-PP, with core potentials. The valence is correlated, with any shells just under it, and the rest is frozen. It isn't extrapolated to a complete basis.", "thermal_terms": "An ideal gas at 1 bar, of rigid rotors with PBE0-D3(BJ)'s unscaled harmonic vibrations. The entropy of modes under about 100 cm⁻¹ is damped by Grimme's formula. Only one conformer counts, so entropies and free energies of floppy molecules are rough. All the methods share these terms, and the spin–orbit shift.", "charges_and_bond_orders": "Intrinsic charges and spin populations come from the DFT code's own form of intrinsic atomic orbitals, and bond orders are Wiberg–Mayer indices in similar orbitals.", "spin_orbit_coupling": "Its shift is that of self-consistent two-component PBE0, in a triple-zeta basis with spin–orbit core potentials on heavy atoms. A light degenerate radical has its first-order lowering instead, and a free F, Cl or Br atom has its hydride's shift plus that lowering (an atom's from the DFT code's built-in PBE atom)."}, "check_against_measurements": "This reaction counts as unchecked, as the check had too few cases like it. On 36 measured main-group bond enthalpies (nearly all to H, halogens or alkyls, and none of them to Ga or In), ωB97M-V is off by a mean of 10 kJ/mol (3.1%), and passes the marks that were set beforehand.", "check_of_the_search": "Of 139 random reactions that were searched again, with 2.5 times the effort and other random starts, 0 of 263 species and 2 of 32 saddles came out over 4 kJ/mol lower. The largest fall in a barrier was 41 kJ/mol (13%). The reaction enthalpies moved by a mean of 0.1 kJ/mol (0.04%). That leaves out 1 whose repeat hadn't ended.", "products_less_reactants": {"enthalpy_at_298_K_kJ_per_mol": {"ωB97M-V": 302.9, "PBE0-D3(BJ)": 281.9, "r²SCAN-D4": 263.3, "ωB97M(2)": 305.5, "CCSD(T)": 298.8}, "agreement": "The 5 values agree on its sign. They span 42 kJ/mol, or 14% of ωB97M-V's.", "its_parts_kJ_per_mol": {"ωB97M-V electronic energy": 317.3, "spin–orbit shift": 0.0, "PBE0-D3(BJ) zero-point energy": -17.7, "heating to 298 K": 3.2}, "PBE0-D3(BJ)_entropy_at_298_K_J_per_mol_K": 159, "ωB97M-V_Gibbs_energy_at_1_bar_kJ_per_mol": {"298 K": 255, "500 K": 222, "700 K": 189}, "D3(BJ)_dispersion's_part_of_PBE0's_value_kJ_per_mol": 4.4}, "the_broken_bond_in_PBE0-D3(BJ)": {"ligand": "NH2", "distances_Å": {"In–N": 2.028}, "bond_order": 0.91, "relaxed_force_constant_N_per_m": 239, "ligand's_intrinsic_charge_e": -0.38, "ligand's_Bader_charge_e": -0.53, "electronic_energy_to_part_the_unrelaxed_fragments_kJ_per_mol": 305, "their_relaxation_afterwards_kJ_per_mol": {"the rest": -9, "the ligand": -2}}, "ceilings_on_the_rate": {"method": "A rough ceiling, as no path was searched: the equilibrium constant, times the rate at which the two products would rejoin if every collision of hard spheres 5 Å across did so, and at most kT/h. A barrier to rejoining, a change of spin or the need to line up makes the real rate lower, perhaps by powers of ten. It's the forward rate alone, in the high-pressure limit, so a small molecule at a reactor's pressure can be far slower, and a surface far faster. The rates aren't checked against measurements, and an error of 10 kJ/mol changes one 8-fold at 300 °C. The methods share their entropies, whose error can be tenfold too, and isn't in the spread.", "200 °C": {"log10_of_the_rate_per_s": {"ωB97M-V": -15.0, "PBE0-D3(BJ)": -12.7, "r²SCAN-D4": -10.6, "ωB97M(2)": -15.3, "CCSD(T)": -14.5}, "spread_across_methods_in_powers_of_ten": 4.7, "in_ωB97M-V": {"set_by": "the products' parting", "ΔH_kJ_per_mol": 302, "log10_of_the_prefactor_of_exp(−ΔH/RT)_per_s": 18.3}}, "300 °C": {"log10_of_the_rate_per_s": {"ωB97M-V": -9.2, "PBE0-D3(BJ)": -7.2, "r²SCAN-D4": -5.6, "ωB97M(2)": -9.4, "CCSD(T)": -8.8}, "spread_across_methods_in_powers_of_ten": 3.8, "in_ωB97M-V": {"set_by": "the products' parting", "ΔH_kJ_per_mol": 301, "log10_of_the_prefactor_of_exp(−ΔH/RT)_per_s": 18.3}}, "400 °C": {"log10_of_the_rate_per_s": {"ωB97M-V": -5.1, "PBE0-D3(BJ)": -3.4, "r²SCAN-D4": -2.0, "ωB97M(2)": -5.3, "CCSD(T)": -4.8}, "spread_across_methods_in_powers_of_ten": 3.3, "in_ωB97M-V": {"set_by": "the products' parting", "ΔH_kJ_per_mol": 300, "log10_of_the_prefactor_of_exp(−ΔH/RT)_per_s": 18.2}}}, "species": [{"species": "In(NH2)2(NMe2)", "name": "diamido(dimethylamido)indium", "formula": "C2H10InN3", "spin": "singlet", "starts_relaxed": {"by the learned potential": 32, "by DFT, until clearly higher": 1}, "in_PBE0-D3(BJ)": {"bonds_to_the_centre": [{"ligand": "NH2", "count": 2, "distances_Å": {"In–N": 2.028}, "bond_order": 0.91, "relaxed_force_constant_N_per_m": 239, "ligand's_intrinsic_charge_e": -0.38}, {"ligand": "NMe2", "count": 1, "distances_Å": {"In–N": 2.014}, "bond_order": 0.86, "relaxed_force_constant_N_per_m": 292, "ligand's_intrinsic_charge_e": -0.37}], "angles_degrees": {"N–In–N": [118, 122]}, "centre's_charge_e": {"intrinsic": 1.12, "Bader": 1.61}, "dipole_moment_D": 1.94, "highest_filled_level_eV": -5.78, "orbital_gap_eV": 4.74, "zero_point_energy_kJ_per_mol": 343.6, "entropy_at_298_K_J_per_mol_K": 424, "strongest_harmonic_infrared_bands_[cm⁻¹,km/mol]": [[432, 75], [448, 167], [1013, 101], [2955, 279], [2979, 126]], "atoms_Å": "In 0.000 0.000 0.000; N -0.229 -1.515 1.328; H 0.617 -1.873 1.747; H -0.899 -1.357 2.068; N 1.624 0.153 -1.205; H 2.496 -0.179 -0.818; H 1.792 1.064 -1.608; C -2.834 1.087 0.318; N -1.594 1.162 -0.404; C -1.582 2.211 -1.385; H -3.685 0.900 -0.355; H -3.056 2.018 0.862; H -2.818 0.276 1.049; H -1.735 3.204 -0.935; H -0.633 2.239 -1.925; H -2.377 2.075 -2.135"}}, {"species": "In(NH2)(NMe2)", "name": "amido(dimethylamido)indium", "formula": "C2H8InN2", "spin": "doublet", "⟨S²⟩_in_ωB97M-V": 0.761, "starts_relaxed": {"by the learned potential": 32, "by DFT, until clearly higher": 1}, "in_PBE0-D3(BJ)": {"bonds_to_the_centre": [{"ligand": "NH2", "count": 1, "distances_Å": {"In–N": 2.078}, "bond_order": 0.95, "relaxed_force_constant_N_per_m": 175, "ligand's_intrinsic_charge_e": -0.36}, {"ligand": "NMe2", "count": 1, "distances_Å": {"In–N": 2.106}, "bond_order": 0.9, "relaxed_force_constant_N_per_m": 100, "ligand's_intrinsic_charge_e": -0.26}], "angles_degrees": {"N–In–N": [106]}, "centre's_charge_e": {"intrinsic": 0.63, "Bader": 0.94}, "centre's_intrinsic_spin_population": 0.52, "dipole_moment_D": 0.78, "highest_filled_level_eV": -5.52, "orbital_gap_eV": 2.55, "zero_point_energy_kJ_per_mol": 275.5, "entropy_at_298_K_J_per_mol_K": 389, "strongest_harmonic_infrared_bands_[cm⁻¹,km/mol]": [[454, 90], [554, 62], [1449, 48], [2960, 313], [2998, 77]], "atoms_Å": "In 0.000 0.000 0.000; N -0.134 -1.843 0.950; H 0.173 -2.623 0.380; H 0.346 -1.913 1.838; C -0.723 0.752 -2.926; N -0.884 -0.241 -1.896; C -2.195 -0.844 -1.936; H -0.818 0.282 -3.915; H 0.264 1.214 -2.872; H -1.476 1.554 -2.883; H -2.315 -1.567 -1.126; H -2.325 -1.383 -2.886; H -3.016 -0.114 -1.873"}}, {"species": "NH2", "name": "aminyl radical", "formula": "H2N", "smiles": "[NH2]", "spin": "doublet", "⟨S²⟩_in_ωB97M-V": 0.753}], "run_times": ["search over shapes, conformers and spins, with the learned potential OrbMol-v2, 3 runs (3 to 16 atoms): 13 to 92 s each on 4 vCPUs (AMD EPYC).", "PBE0-D3(BJ) relaxations and vibrations, in the DFT code (16 atoms): 153 s on 8 vCPUs (AMD EPYC).", "single points in four functionals, with PBE0's charges and bond orders, in the DFT code (16 atoms): 132 s on 8 vCPUs (AMD EPYC).", "PBE0-D3(BJ) relaxations and vibrations, in the DFT code, 2 runs (3 to 13 atoms): 11 to 224 s each on 4 vCPUs (AMD EPYC).", "single points in four functionals, with PBE0's charges and bond orders, in the DFT code, 2 runs (3 to 13 atoms): 13 to 130 s each on 4 vCPUs (AMD EPYC).", "PBE0 single points without and with spin–orbit coupling, in the DFT code, 3 runs (3 to 16 atoms): 6 to 51 s each on 4 vCPUs (AMD EPYC).", "CCSD(T) in a triple-zeta basis, and MP2 in a quadruple-zeta one, in the DFT code, 2 runs (13 to 16 atoms): 123 to 312 s each on 16 vCPUs (AMD EPYC).", "CCSD(T) in a triple-zeta basis, and MP2 in a quadruple-zeta one, in the DFT code (3 atoms): 6 s on 4 vCPUs (AMD EPYC).", "PBE0-D3(BJ) single points of the two unrelaxed fragments, in the DFT code (13 atoms): 18 s on 4 vCPUs (AMD EPYC)."]}